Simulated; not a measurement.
{"material": "amorphous Si₆₂B₃₀C₈ at 2.505 g/cm³", "nominal_atomic_percent": {"B": 30.0, "C": 8.0, "Si": 62.0}, "how_its_cells_were_made": "Learned potentials (NEPs) cooled 6 melts of about 100 atoms (starting temperature 2600 to 3600 K) at 5.8 to 30 K/ps, at the stated density. Of several coolings of each, the amorphous one of lowest energy was annealed by the learned potential PET-MAD. The amorphous ones were 4 from NEP89 and 2 from the NEP fitted to PBEsol. VASP, in r²SCAN+rVV10 without spin, then relaxed each glass's atoms at 0 K. Springs hindered gas molecules from forming while it was hot. The density is an input. So fast a quench leaves far more dangling bonds than a real film has, and the composition may really crystallise or unmix.", "cells": 6, "density": {"method": "It's an input.", "g_per_cm3": 2.51}, "pressure": {"method": "The static pressure at that density, in r²SCAN+rVV10 by our DFT code.", "known_error": "It was within 1.5 GPa of VASP's in 19 films. It depends on the quench, and isn't a prediction of a deposited film's stress.", "gpa": -0.9}, "thermal_conductivity": {"method": "Calculated by the harmonic theory of Allen and Feldman, in r²SCAN+rVV10 without spin, by our plane-wave PAW DFT code. That relaxed each cell's atoms again at its volume, to 0.003 eV/Å, and found its force constants by perturbation theory, at 500 eV and the k-point (¼, ¼, ¼). They were interpolated to 4×4×4 wavevectors. The long-ranged forces of the Born charges are left out in every cell, where the filled and empty levels at that k-point, which may be a defect's, lie within 0.5 eV, and the levels there are smeared by 0.05 eV. A mode's diffusivity sums its couplings to the others by the heat flux, and we gave that sum's delta function a Gaussian's standard deviation of 1.3 meV, which is four spacings of the lower half of the modes. The modes have Bose–Einstein statistics, and the structure is frozen at every temperature. Anharmonicity, the long free paths of sound waves, any electrons' heat and a film's interfaces are left out.", "known_error": "It failed its check, and can read far too low. For 17 films of silicon nitride, silicon and carbon at room temperature, it gave a median 0.7 of the measured value, and 0.4 to 1.0 for eight in ten. It told them apart no better than one constant does. Hydrogenated silicon came out at a third of the measured value, and a bulk diamond-like carbon at under a tenth. Three carbon films read 0.8 to 1.5 at room temperature, and 0.4 to 0.9 at 100 K.", "numerical_tests": "In tests on ten networks' cells, more k-points moved the value at 300 K by 1% or less, and the Born charges' forces by up to 3%. Twice the atoms raised silicon's by 11%. VASP's force constants, with our own sum, agreed within about 1% in one cell.", "cautions": ["Some of these results are doubtful; see the notes after them."], "at_300_k_w_per_m_k": 0.796, "its_standard_error_over_the_cells": 0.01, "by_cell_at_300_k_w_per_m_k": {"1": 0.806, "2": 0.762, "3": 0.803, "4": 0.755, "5": 0.798, "6": 0.854}, "thermal_diffusivity_at_300_k_mm2_per_s": 0.388, "by_temperature_w_per_m_k": {"100 K": 0.429, "150 K": 0.595, "200 K": 0.695, "250 K": 0.757, "300 K": 0.796, "400 K": 0.841, "500 K": 0.864, "600 K": 0.877}, "notes_on_the_results": {"cautions": ["In cells 1, 2, 3, 5 and 6, halving or doubling the Gaussian changes the value at 100 K by 13 to 18%."]}}, "minimum_thermal_conductivity": {"method": "Cahill and Pohl's formula, for comparison, with the speeds of sound from Voigt's averages of VASP's r²SCAN+rVV10 elastic constants. For those a learned potential proposed how the ions follow a strain.", "known_error": "For 17 films, the value at 300 K was a median 0.75 of the measured one, and 0.55 to 1.5 for eight in ten. It told them apart no better than one constant does.", "longitudinal_and_transverse_speeds_km_per_s": [8.64, 5.05], "at_300_k_w_per_m_k": 1.3, "at_high_temperature_w_per_m_k": 1.8}, "thermodynamics": {"method": "Our harmonic sums over the same r²SCAN+rVV10 modes of our DFT code, at constant volume.", "known_error": "They weren't checked against measurements. They leave out anharmonicity, expansion, the glass transition and the configurational entropy.", "heat_capacity_j_per_g_k": {"100 K": 0.281, "150 K": 0.468, "200 K": 0.619, "250 K": 0.733, "300 K": 0.819, "400 K": 0.933, "500 K": 0.999, "600 K": 1.04}, "vibrational_entropy_at_300_k_j_per_k_and_mole_of_atoms": 16.1, "zero_point_energy_mev_per_atom": 78.4}, "vibrations": {"method": "Our sums over the same harmonic r²SCAN+rVV10 modes and Allen–Feldman diffusivities of our DFT code, with the cells pooled. A participation ratio is 1 where all atoms share a mode's energy equally.", "known_error": "They weren't checked against measurements. In four cells of various glasses, VASP's wavenumbers agreed within about 5 cm⁻¹ (root mean square). So small a cell describes the lowest band poorly, and overstates a localised mode's participation ratio.", "columns": ["per cent of the modes", "their mean diffusivity in mm²/s", "per cent of the conductivity at 300 K", "their mean participation ratio at Γ"], "by_wavenumber_per_cm": {"0 to 100": [2.6, 1.584, 14.8, 0.21], "100 to 200": [17.5, 0.574, 34.8, 0.4], "200 to 300": [15.9, 0.49, 25.2, 0.43], "300 to 400": [15.8, 0.337, 15.4, 0.41], "400 to 500": [17.1, 0.174, 7.5, 0.33], "500 to 600": [8.7, 0.072, 1.4, 0.19], "600 to 700": [8.3, 0.043, 0.6, 0.11], "700 to 800": [6.6, 0.031, 0.3, 0.08], "800 to 900": [3.7, 0.011, 0.0, 0.06], "900 to 1000": [2.0, 0.006, 0.0, 0.05], "1000 to 1100": [1.1, 0.003, 0.0, 0.03], "1100 to 1200": [0.8, 0.002, 0.0, 0.03], "1200 to 1300": [0.1, 0.0, 0.0, 0.04]}}, "run_times": ["r²SCAN+rVV10 relaxation, perturbation theory and Allen–Feldman sums in our DFT code, 6 runs (100 atoms): 479 to 556 s each on 16 vCPUs (AMD EPYC)."]}